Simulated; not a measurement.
{"formula": "NaLi2ICl6", "space_group": "P1", "property": "effective masses", "method": {"name": "r²SCAN+rVV10 without spin–orbit coupling or phonons, as the bare bands' conductivity masses, averaged over each edge's carriers at 300 K", "program": "The DFT code and BoltzTraP2 26.3.1", "known_error": "We have no test on bands as narrow as its holes', whose masses depend strongly on the functional, and whose real carriers often hop as small polarons, while in our tests the electrons' masses of 12 semiconductors were 8% off HSE06's."}, "notes": ["A carrier's mass is the harmonic mean over directions.", "The distance to the next band is the least at one k-point, among the states within 0.1 eV of the edge.", "Spin–orbit coupling on its heavy atoms can change the masses markedly.", "Coordinates of k are in the reciprocal axes of the conventional cell.", "The remaining notes are on the crystal's structure and ground state.", "The gap of a halide in r²SCAN+rVV10 is typically 25 to 35% too narrow, by our tests."], "caution": "The crystal's structure or ground state is in some doubt; see the notes after the results.", "values": {"electron_mass_mₑ": 2.4, "electron_masses_by_direction_mₑ": {"at 4° from [1−11]": 1.3, "at 12° from [110]": 2.5, "at 26° from the normal to the ab plane": 17}, "electron_density_of_states_mass_mₑ": 3.4, "effective_density_of_conduction_states_at_300_K_per_cm3": 1.6e+20, "conduction_bottom_at": "zone-boundary point k = (0, 0.5, 0)", "distance_to_the_next_conduction_band_eV": 0.11, "hole_mass_mₑ": 3.7, "hole_masses_by_direction_mₑ": {"at 24° from the normal to the bc plane": 1.7, "at 8° from [111]": 6.3, "at 20° from [01−1]": 17}, "hole_density_of_states_mass_mₑ": 4.8, "effective_density_of_valence_states_at_300_K_per_cm3": 2.6e+20, "valence_top_at": "zone-boundary point k = (0, 0, 0.5)", "distance_to_the_next_valence_band_eV": 0.16}, "structure": {"cell": {"a": 6.765, "b": 6.861, "c": 6.572, "alpha": 89.15, "beta": 64.81, "gamma": 68.69}, "sites": [["Na", "1a", 0, 0, 0], ["Li", "1a", 0.4817, 0.3304, 0.8067], ["Li", "1a", 0.4662, 0.8201, 0.2004], ["I", "1a", 0.9993, 0.5199, 0.5056], ["Cl", "1a", 0.2103, 0.249, 0.7042], ["Cl", "1a", 0.1752, 0.7666, 0.5605], ["Cl", "1a", 0.3888, 0.6665, -0.0409], ["Cl", "1a", 0.5577, 0.0985, 0.0455], ["Cl", "1a", 0.831, 0.2667, 0.4356], ["Cl", "1a", 0.7692, 0.7882, 0.3462]], "relaxed_in": "r²SCAN+rVV10", "starting_structure": "a calculated one from the Alexandria database"}, "ground_state": {"method": "r²SCAN+rVV10", "program": "dft", "energy_above_hull_meV_per_atom": 76, "magnetic_order": "none"}, "notes_on_the_results": {"notes": ["The remaining notes are on the crystal's structure and ground state.", "The crystal's relaxation moved far from the starting structure."]}, "run_times": {"this_property": ["r²SCAN+rVV10 single point with band energies, 5 runs (10 atoms, 48 k-points): from 18 s (bands at 110 k-points) to 28 s (bands at 320 k-points) on 16 vCPUs (Intel Xeon), summing to 1.8 min.", "BoltzTraP2, band interpolation and Boltzmann transport (10 atoms, 4 bands, 630 irreducible k-points): 7 s on 4 vCPUs (Intel Xeon).", "Together these used 28 vCPU-minutes."]}}